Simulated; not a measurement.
{"formula": "Sr2Si2Se5", "space_group": "P2_1/c", "property": "point defect", "of": {"defect": "Sr vacancy", "site": ["Sr", "4e", 0.0165, 0.1614, 0.4681]}, "method": {"name": "HSE06 supercell at one k-point, with the atoms held where r²SCAN+rVV10 left them after a search in PBEsol, and corrected for its size", "program": "VASP 6.6.1, with our DFT code for the band gap and the permittivities, and pydefect 0.10.1 for the correction"}, "notes": ["Charges from +2 to −2 were calculated, in a supercell of 72 atoms whose images lie 12.0 Å apart. There, at one mean-value k-point, away from Γ, VASP relaxed 16 defect structures with PBEsol, and then, with r²SCAN+rVV10, the best at each charge that the defect held. A relaxation stops, often at its first step in the second functional, once it is predicted to gain under 4 meV more in the first or 8 meV in the second, and that gain is counted. One that runs out of steps may have up to 50 meV left. The size correction (after Kumagai and Oba) uses a static permittivity of 10.3 to 12.6 by axis. Of two sites it is on the one that is lowest at a charge of 0, by 0.14 eV in PBEsol. Its other charges were started only there, and on another site its levels may differ.", "Only the nearest neighbours are listed, so longer bonds may be left out.", "The remaining notes are on the crystal's structure and ground state.", "The gap in r²SCAN+rVV10 is typically 20 to 30% too narrow, by our tests."], "caution": "Some of these results are doubtful; see the notes after them.", "values": {"host_band_gap_eV": 2.85, "stable_charges": null, "transition_levels": [{"charges": "+2/+1", "above_valence_band_eV": null, "below_conduction_band_eV": null}, {"charges": "+1/0", "above_valence_band_eV": null, "below_conduction_band_eV": null}, {"charges": "0/-2", "above_valence_band_eV": null, "below_conduction_band_eV": null}]}, "structure": {"cell": {"a": 8.367, "b": 12.18, "c": 12.033, "beta": 130.97}, "sites": [["Sr", "4e", 0.0165, 0.1614, 0.4681], ["Sr", "4e", 0.4546, 0.6987, 0.521], ["Si", "4e", 0.161, 0.0507, 0.1583], ["Si", "4e", 0.49, 0.0174, 0.6911], ["Se", "4e", 0.0735, 0.2001, 0.2193], ["Se", "4e", 0.0937, 0.0845, 0.9386], ["Se", "4e", 0.2602, 0.5557, 0.9646], ["Se", "4e", 0.3311, 0.5086, 0.2872], ["Se", "4e", 0.4732, 0.7055, 0.7935]], "relaxed_in": "r²SCAN+rVV10", "starting_structure": "a guess, made by putting other elements into another crystal's structure, and relaxing or resizing it with learned potentials"}, "ground_state": {"method": "r²SCAN+rVV10", "program": "our DFT code", "energy_above_hull_meV_per_atom": 0, "magnetic_order": "none"}, "notes_on_the_results": {"notes": ["VASP then ran HSE06 on four of the defect's structures and on the perfect cell, with the atoms held. Those are the states that were stable in r²SCAN or might become so, and the hybrid hasn't tested any other charge. The valence-band top is the perfect cell's highest level, moved by r²SCAN's step from its k-point to the true top, and the gap of 2.8 eV is HSE06's by our DFT code.", "As the Fermi level rises through the gap, the defect's charge seems to go from +2 to +1, then 0, then −2. (+2/+1) isn't settled, and came out 0.51 eV above the valence-band top and 2.34 eV below the conduction-band bottom. (+1/0) isn't settled, and came out 0.58 eV above the valence-band top and 2.27 eV below the conduction-band bottom. (0/−2) isn't settled: at a charge of −1, its hole might trap itself in so polar a crystal, and no distortion that would trap it was calculated. Whatever that state's energy, the charges 0 and −2 cross 0.77 eV above the valence-band top and 2.08 eV below the conduction-band bottom. The charge of 0 may not be stable at all, since the state at a charge of −1 may lie lower.", "Counting from the valence-band top, the study from r²SCAN+rVV10's energies, in the same gap, has (+2/+1) at 0.45 eV; (+1/0) at 0.61 eV; (0/−2) unsettled at 0.70 eV.", "At a charge of 0, one Se atom nearby moves 1.5 Å towards the site, and then has 1 Se at 2.39 Å, and 4 atoms have between them formed 1 Se–Se bond of 2.39 Å and 1 Se–Si bond of 2.39 Å. At a charge of +1, with one unpaired electron and 72% of the atoms' spin on two Se, one Se atom nearby moves 1.8 Å towards the site, and then has 2 Se at 2.44 to 2.84 Å, and 5 atoms have between them formed 1 Se–Si bond of 2.38 Å and 2 Se–Se bonds of 2.44 to 2.84 Å. At a charge of −2, its 9 nearest Se (at first 3.11 to 3.56 Å away) move by up to 0.1 Å outwards and 0.1 Å inwards, and its nearest Si (at first 3.47 Å away) moves about 0.05 Å inwards. At a charge of +2, one Se atom nearby moves 2.0 Å towards the site, and then has 3 Se at 2.42 to 2.95 Å, and 5 atoms have between them formed 1 Se–Si bond of 2.37 Å and 2 Se–Se bonds of 2.42 to 2.64 Å.", "The study in r²SCAN has these doubts, which the hybrid hasn't tested. Two or more of the vacancy's holes can bond the anions around it in many ways, and the search began from few of those. In our tests on cations' vacancies a wider one lowered some states by over 1 eV, and changed the stable charges of 25 of 38, mostly by adding a positive one low in the gap. So at the charges that hold that many holes the energy may be too high, and a stable charge or a level may be missing or wrong.", "HSE06 often makes so wide a gap too narrow, by a few tenths of an eV or, in the widest, by over 2 eV, so levels may lie further from one edge or both than is given, and one just inside the true gap may be missed."], "on_the_method": {"known_error": "This sort of defect wasn't checked systematically, but donors' levels deeper than 0.1 eV were 0.3 eV from measured ones on average, and anion vacancies' 0.5 eV."}}, "run_times": {"this_property": ["Our DFT code, r²SCAN single point (36 atoms, 12 k-points): 27 s on 4 vCPUs (AMD EPYC).", "Our DFT code, r²SCAN single point (36 atoms, 54 k-points): 24 s on 16 vCPUs (AMD EPYC).", "Our DFT code, r²SCAN single point with band energies, 4 runs (36 atoms): from 17 s (12 k-points, bands at 15 k-points) to 50 s (12 k-points, bands at 55 k-points) on 16 vCPUs, summing to 2.3 min.", "Our DFT code, HSE06 single point with band energies (36 atoms, 8 k-points, bands at 6 k-points): 12 min on 32 vCPUs (Intel Xeon).", "Our DFT code, r²SCAN DFPT Γ-point phonons, permittivity and Born charges with their ground state (36 atoms, 24 k-points, further k-points of its own for the field's response): 7.5 min on 16 vCPUs (Intel Xeon).", "pydefect, finite-size charge corrections, 19 runs: 2 to 3 s each on 4 vCPUs, summing to 40 s.", "Its runs, timed or not, include those on the perfect crystal, and the semilocal search for the defect's structures."]}}